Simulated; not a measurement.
{"formula": "C16H17N3O4", "space_group": "P-1", "property": "point defect", "of": {"defect": "H vacancy", "site": ["H", "2i", 0.1904, 0.4396, 0.7034]}, "method": {"name": "HSE06 supercell at one k-point, with the atoms held where r²SCAN+rVV10 left them after a search in PBEsol, and corrected for its size", "program": "VASP 6.6.1, with our DFT code for the band gap and the permittivities, and pydefect 0.10.1 for the correction"}, "notes": ["Only the nearest neighbours are listed, so longer bonds may be left out."], "caution": "Some of these results are doubtful; see the notes after them.", "values": {"host_band_gap_eV": 2.6, "stable_charges": [1, 0, -1], "transition_levels": [{"charges": "+1/0", "above_valence_band_eV": 0.84, "below_conduction_band_eV": 1.76}, {"charges": "0/-1", "above_valence_band_eV": null, "below_conduction_band_eV": null}]}, "structure": {"cell": {"a": 6.433, "b": 10.534, "c": 11.297, "alpha": 75.4, "beta": 85.52, "gamma": 75.97}, "sites": [["C", "2i", 0.0132, 0.2473, 0.4899], ["C", "2i", 0.0337, 0.4007, 0.1616], ["C", "2i", 0.0885, 0.3145, 0.5696], ["C", "2i", 0.0944, 0.0823, 0.3674], ["C", "2i", 0.0974, 0.746, 0.9798], ["C", "2i", 0.1161, 0.2192, 0.0563], ["C", "2i", 0.1223, 0.8887, 0.6577], ["C", "2i", 0.1196, 0.4701, 0.2389], ["C", "2i", 0.1609, 0.1511, 0.4412], ["C", "2i", 0.1796, 0.5669, 0.874], ["C", "2i", 0.1792, 0.2948, 0.1254], ["C", "2i", 0.2042, 0.7223, 0.5407], ["C", "2i", 0.2434, 0.6402, 0.9453], ["C", "2i", 0.2708, 0.0999, 0.0268], ["C", "2i", 0.2718, 0.7893, 0.6151], ["C", "2i", 0.4533, 0.7391, 0.2387], ["H", "2i", 0.1481, 0.8037, 0.0347], ["H", "2i", 0.1904, 0.4396, 0.7034], ["H", "2i", 0.2068, 0.0062, 0.3312], ["H", "2i", 0.2611, 0.3009, 0.5771], ["H", "2i", 0.2489, 0.0908, 0.9347], ["H", "2i", 0.246, 0.0073, 0.0907], ["H", "2i", 0.2968, 0.4858, 0.8474], ["H", "2i", 0.329, 0.1282, 0.4634], ["H", "2i", 0.3172, 0.6453, 0.5057], ["H", "2i", 0.3432, 0.2694, 0.1556], ["H", "2i", 0.2863, 0.7812, 0.2609], ["H", "2i", 0.4087, 0.6144, 0.9734], ["H", "2i", 0.4356, 0.1047, 0.0366], ["H", "2i", 0.4368, 0.7637, 0.643], ["H", "2i", 0.4653, 0.7331, 0.1428], ["H", "2i", 0.4484, 0.1933, 0.7508], ["H", "2i", 0.4363, 0.5525, 0.3098], ["O", "2i", 0.0635, 0.0492, 0.7701], ["O", "2i", 0.3143, 0.4524, 0.2514], ["O", "2i", 0.3919, 0.9519, 0.7352], ["O", "2i", 0.469, 0.3896, 0.6815], ["N", "2i", 0.0266, 0.4481, 0.7019], ["N", "2i", 0.0491, 0.6122, 0.3716], ["N", "2i", 0.197, 0.9674, 0.7265]], "relaxed_in": "r²SCAN+rVV10", "starting_structure": "a measured one from the Crystallography Open Database"}, "ground_state": {"method": "r²SCAN+rVV10", "program": "our DFT code", "energy_above_hull_meV_per_atom": 289, "magnetic_order": "none"}, "notes_on_the_results": {"notes": ["Charges from +3 to −1 were calculated, in a supercell of 160 atoms whose images lie 10.9 Å apart. There, at one mean-value k-point, away from Γ, VASP relaxed about 21 defect structures with PBEsol, and then, with r²SCAN+rVV10, the best at each charge that the defect held. A relaxation stops, often at its first step in the second functional, once it is predicted to gain under 4 meV more in the first or 8 meV in the second, and that gain is counted. One that runs out of steps may have up to 50 meV left. The size correction (after Kumagai and Oba) uses a static permittivity of 2.8 to 5.5 by axis. Of the two sites on which it settled, it is on the one that is lowest at a charge of +1, by 1.14 eV in PBEsol. Its other charges were started only there, and on another site its levels may differ. Of the 17 sites that H has, only three were calculated.", "VASP then ran HSE06 on three of the defect's structures and on the perfect cell, with the atoms held. Those are the states that were stable in r²SCAN or might become so, and the hybrid hasn't tested any other charge. The valence-band top is the perfect cell's highest level, moved by r²SCAN's step from its k-point to the true top, and the gap of 2.6 eV is HSE06's by our DFT code.", "As the Fermi level rises through the gap, the defect's charge goes from +1 to 0, then −1. (+1/0) lies 0.84 eV above the valence-band top and 1.76 eV below the conduction-band bottom.", "At a charge of +1, one H atom nearby moves 1.2 Å away from the site, and then has 1 O at 1.00 Å, while 3 other H atoms move 0.7 to 1.0 Å, and 4 atoms have between them formed 1 H–O bond of 1.00 Å and 1 N–O bond of 1.40 Å. At a charge of 0, with one unpaired electron and 77% of the atoms' spin on two N, its nearest N (at first 1.04 Å away) moves about 0.1 Å outwards. At a charge of −1, its nearest N (at first 1.04 Å away) moves about 0.1 Å outwards.", "At a charge of +1, HSE06 leaves a force of 0.9 eV/Å, net of any in the perfect cell, on an atom, so that state might gain up to some tenths of an eV by relaxing.", "Where this defect's charge is +1, an atom has left its site, or a carrier lies some way off, so the defect has no clear centre. The size correction's point charge is then put at whichever of several places, among the defect's parts, makes the correction largest. One point charge describes so extended a defect only roughly, so that energy and its levels are less sure.", "It didn't settle on every site, so a lower one may have been missed.", "HSE06 often makes so wide a gap too narrow, by a few tenths of an eV or, in the widest, by over 2 eV, so levels may lie further from one edge or both than is given, and one just inside the true gap may be missed.", "At positive charges the search also started with the atom that has lost its H bonded to a neighbouring one. The sites were compared without such starts, which only the reported one had. Where that left a charge with several likely forms, r²SCAN+rVV10 relaxed each, and chose among them. A lower form that none of the starts leads to isn't ruled out.", "Separate calculations, on this crystal or similar ones, suggest that, at a charge of −1, the vacancy may have a lower structure than this search found, in which an atom of another element has left its own site for the empty one. So the values that this is estimated to change most aren't given, and others may be off by some tenths of an eV. The other values and notes are for the structures that were found, which may persist behind a barrier that wasn't calculated.", "The remaining notes are on the crystal's structure and ground state.", "Its volume ends 9% smaller than in the measured structure from which it began. The calculation leaves out thermal and zero-point expansion.", "In our tests on crystals of molecules, so narrow a gap in r²SCAN+rVV10 was typically 25 to 40% narrower than HSE06's, which may itself be too narrow."], "on_the_method": {"known_error": "This sort of defect wasn't checked systematically, but donors' levels deeper than 0.1 eV were 0.3 eV from measured ones on average, and anion vacancies' 0.5 eV."}}, "run_times": {"this_property": ["Our DFT code, r²SCAN single point, 2 runs (80 atoms): 12 s (16 k-points) and 54 s (72 k-points) on 16 vCPUs (Intel Xeon).", "Our DFT code, r²SCAN single point with band energies, 4 runs (80 atoms): from 9 s (16 k-points, bands at 15 k-points) to 22 s (16 k-points, bands at 89 k-points) on 16 vCPUs (AMD EPYC), summing to 61 s.", "Our DFT code, HSE06 single point with band energies (80 atoms, 12 k-points, bands at 2 k-points): 3.6 min on 32 vCPUs (Intel Xeon).", "Our DFT code, r²SCAN DFPT Γ-point phonons, permittivity and Born charges with their ground state (80 atoms, 24 k-points, further k-points of its own for the field's response): 4.1 min on 16 vCPUs (AMD EPYC).", "pydefect, finite-size charge corrections, 21 runs: 2 to 5 s each on 4 vCPUs, summing to 56 s.", "Its runs, timed or not, include those on the perfect crystal, and the semilocal search for the defect's structures."]}}